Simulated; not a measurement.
{"formula": "Rh3PdSi2", "space_group": "Pmc2_1", "property": "orbital make-up of the electronic states", "method": {"name": "r²SCAN, with Löwdin's projections of the states", "program": "our DFT code", "known_error": "In our tests on 61 crystals, our DFT code and VASP agreed within 0.05 eV on a centre and 1 point on a share nine times in ten, but another choice of orbitals often changes a share by 10 to 60% of itself, and typically moves a centre by 0.1 eV, or by 0.3 for an early metal's d and 0.7 for a metal's p."}, "notes": ["Our DFT code projects the states on free atoms' orbitals, made orthogonal by Löwdin's method, and our own script averages over energy, so counts and shares are approximate.", "A shell's centre is the mean energy of the middle 80% of its filled states, over all its element's atoms, and its marks are the means around their 10% and 90% points. Its count includes its share of the bonds, so a formally empty shell has one too.", "Energies are from the Fermi level, and states are counted down to −12 eV, or −17 for Si 3p. A shell may have gaps between its marks, so its centre is a mean and needn't be a level. Weight in a distant band can pull a mark far out, and the centre too.", "Densities of states are of both spins, and are converged to about 5%, except beside narrow peaks and in dips. Those at the Fermi level are averaged over about 0.1 eV, so beside a steep edge they take in its tail.", "The rest of the states lies in shells that aren't named, such as most elements' outer s, or in no orbital, as between the atoms. Most metals' empty p shells aren't projected on, so their neighbours' counts and shares take in part of that weight."], "structure": {"cell": {"a": 3.891, "b": 7.192, "c": 5.785}, "sites": [["Rh", "2a", 0, 0.0682, 0], ["Rh", "2a", 0, 0.3215, 0.3766], ["Rh", "2b", 0.5, 0.1841, 0.6804], ["Pd", "2b", 0.5, 0.4276, 0.0612], ["Si", "2a", 0, 0.3584, 0.7856], ["Si", "2b", 0.5, 0.1301, 0.2781]], "relaxed_in": "r²SCAN", "starting_structure": "a calculated one from the Alexandria database"}, "values": {"filled_shells": {"Rh 4d": {"electrons_per_atom": 8.4, "centre_eV": -2.87, "lower_mark_eV": -5.6, "upper_mark_eV": -0.8}, "Pd 4d": {"electrons_per_atom": 9.3, "centre_eV": -3.41, "lower_mark_eV": -5.6, "upper_mark_eV": -1.3}, "Si 3p": {"electrons_per_atom": 2.6, "centre_eV": -4.58, "lower_mark_eV": -6.4, "upper_mark_eV": -1.6}}, "states_at_the_fermi_level_per_eV_per_atom": 0.57, "mean_states_per_eV_per_atom_in_ranges_from_the_fermi_level": {"−1.5 to 0 eV": 0.88, "−0.3 to 0 eV": 0.64, "0 to 0.3 eV": 0.54, "0 to 1.5 eV": 0.31}, "shares_at_the_fermi_level_percent": {"Rh 4d": 67, "Si 3p": 14, "Pd 4d": 10, "the rest": 9}, "states_at_the_fermi_level_per_eV_per_atom_of_its_element": {"Rh 4d": 0.76, "Pd 4d": 0.34, "Si 3p": 0.24}}, "ground_state": {"method": "r²SCAN", "program": "our DFT code", "energy_above_hull_meV_per_atom": 10, "magnetic_order": "none"}, "notes_on_the_results": {"notes": ["Within 1.5 eV of the Fermi level the density of states, per eV and atom and averaged over about 0.1 eV, is highest (1.34) at the lower end of that range. Within 1.5 eV of the Fermi level it is lowest (0.17) at +1.35 eV."]}, "run_times": {"this_property": ["Our DFT code, r²SCAN single point with density of states (12 atoms, 270 k-points, 1,836-point k-mesh for the density of states): 48 s on 16 vCPUs (Intel Xeon)."]}}